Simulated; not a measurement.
{"what": "The least recoil energy that knocks HF off a surface, as in sputtering and in the ion step of plasma atomic layer etching", "surface": "a rearranged form of amorphous SiO₂ with free OH, then modified (added HF: 8 in the cell, or 5.5 per nm²)", "kick": "It's given to the group HF, led by its F, along the outward normal. All its atoms get the same velocity, whereas a real collision usually hits one. Of a recoil of the F alone, only 95% would be the motion of the group as a whole, so its threshold could be quite different.", "series": "Other records change the material, its ending, the modifier, its coverage, the kicked atoms or the angle.", "method": "Born–Oppenheimer molecular dynamics in plane-wave PAW DFT, with r²SCAN in VASP, a cutoff of 400 eV and no dipole correction. It has Γ alone, Gaussian smearing of 0.08 eV, whose free energy it follows, and the PAW files F, H, O and Si.", "search": "The kicked atoms are given one common velocity, and the rest start still, at 0 K. Velocity Verlet moves them on VASP's forces, with no thermostat and a time step that keeps each move under about 0.1 Å. As bonds stretch, the electrons are solved again from spin-polarised starts, and a lower state is taken. A trial near the threshold then goes back to about where that state became the lower. The energy that it still gains is added to the outward motion of the kicked atoms and their ligands. A trial ends once the leading atom has turned back, or has come clear, with whatever it carries, by 2.5 Å more than the covalent radii's sum and at least 4 Å, or by 0.8 Å less once it's over the whole slab and pulled by under 0.2 eV/Å. One that does neither in 1.6 ps or 700 steps, or that nears the slab's next image, counts as not leaving. One that is clear counts as leaving if it has energy to spare. That is its kinetic energy along the normal, less the binding that remains and the numerical drift of the total energy, of which a hot molecule, or one with atoms that weren't kicked, is charged only its rise's share. The binding comes from the slab and the fragment calculated apart, each neutral and as it stands. Kicks are tried until one that takes it off and one that doesn't lie within 6%. That assumes that a stronger kick never does less, which can fail where the atom runs into others or can take them with it. Where that seemed likely, a weaker kick was tried too.", "limits": "This is one site and one direction, and counts only the first flight. What leaves is taken to be neutral, and the electrons stay in their lowest state that was found. Their total spin is free to change, which a real flight may be too quick for, and would then cost more. There are no vibrations, which would spread the threshold, and no spin–orbit coupling, which would lower it for a heavy open-shell atom. It isn't the ion energy at which sputtering begins, since an ion passes on only part of its energy, and that has to be turned outwards.", "check_against_measurements": "Three thresholds in r²SCAN were checked against electron-beam damage. A threshold's largest part is the energy to free an atom, which was checked by 24 elements' cohesive energies, without zero-point or spin–orbit terms. In r²SCAN those are a mean of 0.36 eV (6%) off, and the differences between elements 0.51 eV (25%), of which 94% have the right sign. The three thresholds meet the marks that were set beforehand, and those differences miss theirs, of 20%. Neither check has a surface of this sort, so it's unchecked.", "slab": "F₈H₁₆O₅₈Si₂₉, over 145 Å². The slab was cut from a glass that the learned potential PET-MAD-S 1.6 quenched from the melt, and that r²SCAN+rVV10 relaxed to zero stress. Its lower part is held, and the cut bonds there are capped with H or OH. That potential chose which silanols to condense, and annealed the top, and r²SCAN+rVV10 then chose among several forms. This is one patch of 1.5 nm² of one glass, whose sites differ from each other and from other patches'. It has strained small rings, and hollows about 5 Å deep. Its two silanols are a vicinal pair, with no hydrogen bond. One top Si is strongly flattened, and may be unusually reactive. All that, and any count in its name, describes the surface as it was first made. A further search with nothing added, on learned potentials and then in DFT, found a rearranged form, which is the start here. Its energy against the first, in eV a cell, is -2.41 in r²SCAN+rVV10, -2.19 in RPBE and -2.13 in rev-vdW-DF2. Back bonds broken: 4 Si–O. New ones: 4 Si–O. Pairs of tetrahedra that share an edge, which may be unusually reactive: 1, against 0 at first. A real surface needn't have this form. The modified layer is the lowest, in r²SCAN+rVV10 in our DFT code, of those that learned potentials proposed after 9,241 trial structures. A plasma leaves a layer that is less ordered, and often thicker. Its lattice is r²SCAN+rVV10's, from our DFT code. Its free atoms were relaxed in r²SCAN in VASP, to a largest force of 0.04 eV/Å.", "threshold_in_r²SCAN": {"eV": 1.09, "between_eV": [1.084, 1.144], "found": "where the spare energy vanishes, by interpolation", "the_F_leaves_just_above_it_as": "HF", "ratio_to_the_frozen_removal_energy": 1.45}, "the_kicked_atoms": {"about": "In r²SCAN, before the kick. Bonds are judged by distance, up to 1.25 times the covalent radii's sum, but none is counted between a compound's cations, and only one for an H on a non-metal. Bader's charges scatter by about 0.1 e between like atoms.", "kicked_mass_Da": 20.0, "depth_of_the_F_under_the_highest_atom_Å": 2.78, "bonds_to_the_rest_Å": "none", "bonds_within_the_group_Å": {"F–H": [0.98]}, "nearest_contact": "H–O, at 1.48 Å. With no bond by that rule, it may still be held by its charge or by hydrogen bonds.", "Bader_charges_e": {"the_kicked_F": -0.85, "the_whole_group": -0.07}, "the_slab's_gap_on_these_k_points_eV": 6.5}, "frozen_removal_energy": {"about": "The energy to take the kicked atoms far away with every atom frozen, theirs and the slab's, as single points on the r²SCAN structure. The slab and the free atoms are each neutral, and each the lowest that a few starting spins led to. The other methods start from r²SCAN's electronic states, and only rVV10 has long-range dispersion. Nothing relaxes, so it's more than a desorption energy.", "eV": {"r²SCAN": 0.75, "r²SCAN+rVV10": 0.87, "PBEsol": 0.69, "RPBE": 0.21, "HSE06": 0.56}, "the_methods": "agree that it costs energy", "spread_eV": 0.66, "spread_%_of_r²SCAN's": 88.5, "moments_in_r²SCAN_μB": {"free HF": 0, "the slab that is left": 0.0}}, "trials_in_r²SCAN": [{"kick_eV": 1.084, "outcome": "HF comes clear, but would fall back", "after_fs": 247, "steps_calculated": 165, "highest_rise_of_the_group's_centre_Å": 4.86, "binding_that_remains_eV": 0.07, "spare_eV": 0.0, "drift_of_the_total_energy_%_of_the_kick": 8.8}, {"kick_eV": 1.144, "outcome": "HF leaves", "after_fs": 228, "steps_calculated": 152, "highest_rise_of_the_group's_centre_Å": 4.9, "binding_that_remains_eV": 0.06, "spare_eV": 0.07, "drift_of_the_total_energy_%_of_the_kick": 7.6}, {"kick_eV": 1.207, "outcome": "HF leaves", "after_fs": 205, "steps_calculated": 137, "highest_rise_of_the_group's_centre_Å": 4.84, "binding_that_remains_eV": 0.07, "spare_eV": 0.14, "drift_of_the_total_energy_%_of_the_kick": 7.0}, {"kick_eV": 1.346, "outcome": "HF leaves", "after_fs": 178, "steps_calculated": 119, "highest_rise_of_the_group's_centre_Å": 4.75, "kinetic_energy_along_the_normal_eV": 0.39, "binding_that_remains_eV": 0.07, "spare_eV": 0.29, "drift_of_the_total_energy_%_of_the_kick": 4.9}], "the_slowest_flight_that_left": {"about": "In r²SCAN, after the kick of 1.144 eV. The rise, the kinetic energy and the pull are along the normal, for the centre of mass of the kicked atoms with any ligands that hung on them, less any that have broken away. Their moment is that within the PAW spheres, which hold only part of it.", "columns": ["fs", "rise_Å", "kinetic_energy_eV", "the_cell's_potential_energy_eV", "pull_back_eV_per_Å", "moment_μB"], "rows": [[16.3, 0.53, 1.03, 0.07, 0.25, 0.0], [32.8, 1.04, 0.93, 0.16, 0.18, 0.0], [49.3, 1.52, 0.81, 0.22, 0.26, 0.0], [68.8, 2.04, 0.69, 0.28, 0.2, 0.0], [88.3, 2.52, 0.59, 0.35, 0.2, 0.0], [109.3, 3.0, 0.48, 0.41, 0.27, 0.0], [134.8, 3.51, 0.36, 0.49, 0.2, 0.0], [163.3, 4.0, 0.26, 0.59, 0.18, 0.0], [197.8, 4.51, 0.19, 0.63, 0.09, 0.0]], "hardest_pull_eV_per_Å": 0.34, "at_a_rise_of_Å": 0.44, "as_HF_comes_clear": {"angle_from_the_normal_deg": 46, "kinetic_energy_of_its_rotation_and_vibration_eV": 0.0, "kinetic_energy_of_the_slab_eV": 0.2, "largest_move_of_an_atom_of_the_slab_Å": 0.6}}, "tests_of_the_method": {"The frozen removal energy in r²SCAN on a shifted 2×2 mesh": {"eV": 0.75, "difference_eV": 0.0, "difference_%": 0.0}}, "structure": {"about": "In Å, with atoms counted from 0.", "cell": [[12.048, 0.0, 0.0], [-0.184, 12.041, 0.0], [0.0, 0.0, 25.4]], "symbols": ["O", "Si", "Si", "Si", "O", "Si", "O", "O", "O", "O", "O", "O", "O", "O", "O", "O", "Si", "Si", "Si", "Si", "Si", "O", "O", "O", "O", "O", "H", "H", "O", "O", "H", "H", "H", "H", "Si", "Si", "O", "O", "O", "O", "O", "Si", "O", "O", "Si", "O", "O", "O", "Si", "O", "Si", "O", "Si", "Si", "Si", "Si", "O", "O", "O", "Si", "O", "O", "O", "O", "Si", "O", "O", "O", "O", "Si", "O", "O", "O", "O", "Si", "O", "Si", "O", "Si", "Si", "O", "Si", "Si", "O", "O", "O", "Si", "O", "O", "O", "O", "O", "O", "F", "H", "F", "H", "F", "H", "F", "H", "F", "F", "H", "H", "H", "F", "F", "H", "H", "H"], "positions": [[8.161, 3.645, 3.092], [6.606, 3.958, 3.436], [6.571, 8.685, 3.449], [0.771, 0.764, 3.654], [7.192, 10.182, 3.744], [9.444, 3.98, 4.027], [5.076, 8.57, 4.086], [7.549, 7.546, 4.092], [5.941, 2.668, 4.148], [2.237, 0.405, 4.21], [6.488, 5.182, 4.481], [9.145, 0.083, 4.704], [11.695, 0.874, 4.784], [9.067, 5.368, 4.81], [3.884, 10.753, 4.875], [9.703, 2.679, 4.951], [7.654, 6.183, 4.968], [7.948, 10.878, 5.0], [10.2, 1.178, 5.301], [4.285, 9.267, 5.312], [3.326, 0.06, 5.346], [8.806, 9.659, 5.647], [2.968, 8.441, 5.835], [6.863, 11.426, 6.101], [5.329, 9.28, 6.562], [2.308, 11.819, 6.685], [5.891, 4.253, 2.189], [6.495, 8.504, 2.0], [0.771, 2.226, 2.933], [0.269, 11.59, 2.618], [10.634, 4.226, 3.212], [2.94, 4.14, 3.884], [1.397, 2.37, 2.221], [11.44, 11.547, 2.236], [2.922, 4.256, 5.343], [5.319, 2.526, 5.633], [4.442, 1.175, 5.644], [2.761, 5.824, 5.678], [4.324, 3.751, 5.978], [1.725, 3.378, 6.022], [7.331, 6.425, 6.531], [2.844, 7.069, 6.68], [6.532, 2.576, 6.685], [10.229, 1.08, 6.924], [9.15, 9.519, 7.264], [4.179, 7.067, 7.611], [10.644, 9.974, 7.668], [11.6, 3.218, 7.497], [1.169, 3.175, 7.536], [9.002, 7.98, 7.717], [6.998, 11.544, 7.72], [8.897, 3.172, 7.859], [5.044, 8.408, 7.935], [7.707, 7.055, 7.962], [10.305, 2.347, 7.955], [7.426, 2.483, 8.022], [1.538, 6.999, 7.652], [7.742, 0.915, 8.264], [8.065, 10.396, 8.107], [2.064, 0.223, 8.164], [1.773, 1.825, 8.204], [0.535, 11.494, 8.517], [6.461, 7.937, 8.529], [1.679, 4.445, 8.411], [11.393, 10.529, 8.99], [5.56, 11.423, 8.428], [4.179, 9.329, 8.961], [8.021, 5.94, 9.077], [3.063, 11.823, 9.189], [1.277, 5.938, 8.838], [6.589, 3.113, 9.237], [0.009, 9.326, 9.866], [10.554, 1.921, 9.479], [10.398, 11.39, 9.911], [4.374, 10.895, 9.381], [11.821, 6.007, 9.408], [5.844, -1.802, 12.078], [9.759, 5.491, 10.995], [10.61, 0.793, 10.64], [8.21, 5.83, 10.684], [2.202, 15.12, 11.334], [6.183, 3.574, 10.728], [0.128, 8.817, 11.378], [4.782, 10.958, 10.939], [5.993, -3.388, 11.907], [12.044, 1.063, 11.386], [11.282, 5.949, 10.935], [-0.475, 7.353, 11.663], [4.722, 4.244, 10.813], [9.213, 12.974, 11.686], [7.94, 7.245, 11.434], [7.254, 4.669, 11.246], [4.127, 6.798, 11.976], [7.313, -1.199, 12.018], [5.063, 7.941, 11.947], [12.132, 4.843, 11.706], [7.075, 7.715, 11.596], [5.242, -1.404, 13.478], [8.518, 12.305, 11.738], [2.222, 6.329, 10.064], [12.147, 0.675, 12.263], [-2.535, 8.978, 10.699], [-0.427, 9.85, 12.432], [1.53, 15.748, 11.633], [4.37, 5.949, 11.547], [3.269, 7.045, 11.605], [1.687, 8.723, 11.696], [6.257, 2.297, 11.661], [1.702, 14.337, 11.06], [3.7, 15.764, 10.929], [8.883, 8.322, 11.059]], "held_atoms": [0, 1, 2, 3, 4, 5, 6, 7, 8, 9, 10, 11, 12, 13, 14, 15, 16, 17, 18, 19, 20, 21, 22, 23, 24, 25, 26, 27, 28, 29, 30, 31, 32, 33], "kicked_atoms": [101, 110], "direction_of_the_kick": [0, 0, 1], "moves_of_over_0.2_Å_by_the_end_of_the_trial_at_1.144_eV": {"O 67": [0.18, 0.12, 0.08], "O 75": [0.23, -0.01, 0.19], "Si 79": [0.18, 0.14, 0.09], "Si 82": [0.21, 0.02, -0.13], "Si 86": [0.13, 0.06, 0.15], "O 88": [0.14, 0.04, 0.14], "O 90": [0.32, 0.13, 0.1], "O 92": [0.21, 0.03, -0.01], "F 93": [-0.06, 0.21, -0.04], "H 94": [0.2, 0.04, -0.03], "F 95": [0.09, 0.1, 0.24], "H 96": [0.35, 0.17, 0.02], "F 99": [0.3, -0.17, -0.03], "F 101": [-1.37, -1.01, 4.97], "F 102": [0.56, 0.17, -0.15], "H 103": [0.15, -0.03, 0.17], "H 104": [0.23, 0.0, 0.08], "H 105": [0.26, 0.0, -0.12], "F 106": [0.2, -0.2, -0.45], "F 107": [0.29, 0.1, 0.06], "H 110": [-0.73, -0.52, 3.69]}}, "run_times": ["r²SCAN relaxation in VASP (111 atoms): 805 s on 32 vCPUs (AMD EPYC).", "single point in VASP (r²SCAN), 8 runs (109 to 111 atoms): 49 to 170 s each on 32 vCPUs (AMD EPYC, Intel Xeon).", "single points of a free atom or molecule in VASP, in several spin states (r²SCAN), 5 runs (2 atoms): 37 to 84 s each on 16 vCPUs (AMD EPYC, Intel Xeon).", "a leg of a r²SCAN trajectory in VASP, 4 runs (111 atoms): 3,161 to 3,857 s each on 32 vCPUs (AMD EPYC, Intel Xeon).", "single points in VASP (r²SCAN, r²SCAN+rVV10, PBEsol, RPBE), 2 runs (109 to 111 atoms): 99 to 119 s each on 32 vCPUs (AMD EPYC).", "single points of a free atom or molecule in VASP, in several spin states (r²SCAN, r²SCAN+rVV10, PBEsol, RPBE) (2 atoms): 46 s on 16 vCPUs (Intel Xeon).", "r²SCAN single point in VASP, with Bader's charges by critic2 (111 atoms): 96 s on 32 vCPUs (Intel Xeon).", "single points in VASP (r²SCAN, HSE06), 2 runs (109 to 111 atoms): 343 to 424 s each on 32 vCPUs (AMD EPYC).", "single points of a free atom or molecule in VASP, in several spin states (r²SCAN, HSE06) (2 atoms): 58 s on 16 vCPUs (AMD EPYC)."]}